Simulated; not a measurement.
{"formula": "MnSeO4·H2O", "space_group": "C2/c", "property": "magnetic ground state among collinear orders", "method": {"name": "r²SCAN+U (U = 1.7 eV on Mn)", "program": "dft", "known_error": "On oxides and halides with a U in our tests, it told rightly whether a magnet has a net moment or is an antiferromagnet in 158 of 184, missed measured ordered moments by 0.3 μB on average, and gave an order to 10 of 11 that really have none. Its competing phases and elements may have used one too. Put on one zero, their energies agreed within 0.13 meV per atom in nine of ten, but about one magnetic run in fifty ended in another state."}, "notes": ["The moments are spins alone, and a site's is that within a sphere whose radius is about 0.4 of its atom's shortest bond.", "In our tests on oxides of divalent Mn or Ni, the gap in r²SCAN with a U was mostly too narrow, by up to 1.8 eV."], "caution": "Some of these results are doubtful; see the notes after them.", "values": {"magnetic_order": "antiferromagnetic", "kind_of_order_is_decided_in_this_method": true, "net_moment_μB_per_formula_unit": 0.0, "site_moments_μB": {"Mn": [4.22, -4.22]}, "list_of_orders": [{"order": "the ground state's order (spins opposed in all of the Mn–Mn pairs at 3.98 Å and all at 5.45 Å)", "energy_meV_per_magnetic_atom": -7.6}, {"order": "spins opposed in half of the Mn–Mn pairs at 3.98 Å and all at 5.45 Å", "energy_meV_per_magnetic_atom": -5.8}, {"order": "spins opposed in all of the Mn–Mn pairs at 3.98 Å and half at 5.45 Å", "energy_meV_per_magnetic_atom": -4.5}, {"order": "spins opposed in all of the Mn–Mn pairs at 3.98 Å and none at 5.45 Å", "energy_meV_per_magnetic_atom": -4.3}, {"order": "parallel spins", "energy_meV_per_magnetic_atom": 0}]}, "structure": {"cell": {"a": 7.106, "b": 8.265, "c": 7.884, "beta": 116.13}, "sites": [["Mn", "4c", 0.25, 0.25, 0], ["H", "8f", 0.0834, 0.0411, 0.7076], ["Se", "4e", 0, 0.4137, 0.25], ["O", "4e", 0, 0.8886, 0.25], ["O", "8f", 0.0119, 0.3017, 0.0836], ["O", "8f", 0.2109, 0.4695, 0.8408]], "relaxed_in": "r²SCAN+U (U = 1.7 eV on Mn)", "starting_structure": "a calculated one from the Materials Project"}, "ground_state": {"method": "r²SCAN+U", "program": "dft", "energy_above_hull_meV_per_atom": 22}, "notes_on_the_results": {"notes": ["By their coarse meshes of k-points, the list's energies can be several meV off.", "Spins are opposed in all of the Mn–Mn pairs at 3.98 Å and in all at 5.45 Å. The spins form alternating (100) layers, 3.2 Å apart.", "This is the lowest state found from eight collinear starts. The list's distances and energies, per Mn, are from rougher runs with fewer k-points, on the structure relaxed from parallel spins. With the full k-points, and relaxed only where that promised a gain, this state lies 7.6 meV per Mn below parallel spins. Relaxing this order promised next to no gain, so its structure is the one to which the parallel start relaxed. The list leaves out further states, from −4.0 up."]}}